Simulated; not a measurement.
{"property": "core-level binding energies and their shifts (XPS)", "surface": "hydroxylated monoclinic HfO₂(-111), with 2.3 terminal OH and 2.3 bridging OH per nm²", "species": "What this step leaves on the surface.", "step": "First ligand exchange, on hydroxylated monoclinic HfO₂(-111), with 2.3 terminal OH and 2.3 bridging OH per nm²: Mo(NtBu)₂(NMe₂)₂ binds at O–H and loses NMe₂ as HNMe₂", "equation": "O–H* + Mo(NtBu)₂(NMe₂)₂ → O–Mo(NtBu)₂(NMe₂)* + HNMe₂", "notation": "A star marks what is bound to the surface. NtBu is tert-butylimido and NMe₂ is dimethylamido.", "molecules": ["Mo(NtBu)₂(NMe₂)₂, bis(tert-butylimido)bis(dimethylamido)molybdenum", "HNMe₂, dimethylamine"], "structure_from": "r²SCAN+rVV10 in our DFT code relaxed it, after a search with a learned potential. In that functional the step's energy is -2.74 eV, where a negative one is downhill. That doesn't show that the step occurs, and the product may have lower forms.", "series": ["Core levels after a step on several surfaces: Mo(NtBu)₂(NMe₂)₂ binds at X–H and loses NMe₂ as HNMe₂, changing the surface", "Core levels after a step on hydroxylated monoclinic HfO₂(-111), with 2.3 terminal OH and 2.3 bridging OH per nm²: M(NtBu)₂(NMe₂)₂ binds at O–H and loses NMe₂ as HNMe₂, changing the central atom M"], "slab": "The slab was cut from the bulk crystal, with 3 trilayers, of which the lowest is held. Water was split on it, at places that were sought with the learned potential PET-MAD and ranked in r²SCAN+rVV10. Its back has the same ending, which is held too. Here its cell has 78 O, 36 Hf, 35 H, Mo, 10 C and 3 N in all, on 1.31 nm², which makes 0.76 of the added species per nm². A terminal OH can lean over to bridge two Hf at almost no change of energy, so an adsorbate can move it. On the like face of ZrO₂ every OH is bridging.", "definition": "A binding energy is the energy that takes one electron out of that atom's core shell, with the other electrons relaxed and the nuclei held, as in the main line of an X-ray photoelectron spectrum (XPS). It counts from the clean face's vacuum level, with the substrate's own lines held where they are on the clean face, as spectra are aligned in practice. A measured spectrum counts from the sample's Fermi level, and so lies several eV lower, so it's the distances between the lines here, the substrate's included, that compare with one. A shift is this line less the other, so that a positive one is a higher binding energy. Its initial-state part is the change in the depth of the shell's Kohn–Sham level without a hole, and its final-state part is the rest, which is negative where the hole is better screened. Satellites, multiplets and vibrations are left out.", "method": "Plane-wave PAW DFT in VASP 6.6.1, in r²SCAN, HSE06 and PBEsol, all on that one structure, with a cutoff of 450 eV, real-space projectors, Gaussian smearing of 0.05 eV, the Γ point, and the Coulomb kernel cut off across the vacuum. The PAW files are O, Hf_sv_GW, H, Mo_sv, C and N_GW. Each energy is the difference of two self-consistent total energies, with and without the hole (ΔSCF). The hole is spherical and has no spin, and the rest of the core is frozen. The runs have no spin. The electron leaves the slab. Our own classical correction turns the thin slab, with a hole in every cell, into a thick solid with one hole. It treats the hole as a charge in a layered dielectric (after Komsa and Pasquarello, Phys. Rev. Lett. 110, 095505, 2013), whose permittivity is the slab's own answer to a field in r²SCAN. With a hole the bands' fillings are held, with few or no empty bands, so VASP's warnings of too few bands and of their order are expected. The energy is minimised until a step gains under 3 meV, or for at most 16 steps (twice, if those still gain over 30), in PBEsol from the ground state's orbitals, and then in each other functional from the last one's. That aims at the state which grows out of the ground state, though where the hole pulls an empty level down, electrons can drift into it. Charges are Bader's, from critic2, and count the hole's own. They're only a rough guide to a shift, since a hole makes its atom's basin swell, and the border between two atoms of one element moves easily. So a species' gain of Bader electrons overstates what the hole draws from the slab, most of all where its atom is bonded to the surface. A bond here is a distance within about 0.4 Å of the sum of two covalent radii.", "scale": "", "known_errors": "Our lab check was on OH, water and small molecules on oxides, half of them on TiO₂. r²SCAN missed 14 measured shifts between two lines of one element in one sample by 0.30 eV on average, or 11% of their mean size (HSE06 by 0.31 eV and PBEsol by 0.29 eV), and by 1.1 at most, and had the right sign in 14 of the 14 of 0.2 eV or more. It missed 4 distances between lines of unlike elements by 0.34 eV on average, or 0.16% (HSE06 by 0.26 eV and PBEsol by 0.53 eV), and by 0.5 at most. That met our own marks. It had no case like this one, with such a species on this sort of substrate, so these values' errors may be larger. A transition metal's own line in a compound is less sure: r²SCAN missed 6 measured shifts of Ti, Cr, Fe and Co between gases by 0.45 eV on average, or 18% (HSE06 by 0.30 eV). The scale of Mo and Hf is set in a metallic crystal, and carries over to other materials less well. On such scales r²SCAN's binding energies of gases were off from measurements by -0.1 to +0.1 eV for Sn, -1.2 to -0.3 eV for Ti, -1.1 to -0.3 eV for Cr, +0.3 to +0.4 eV for Fe and +0.2 to +0.9 eV for Co (at most 0.3%), and no other element was tested. A distance between such a line and another element's has that error too, and shifts between like compounds should be surer. On the molecules by which we chose the PAW files, r²SCAN's shifts differed on average from those of all-electron PySCF, whose whole core relaxes, by 0.17 eV for Mo (3%; 4 molecules; 0.04 eV in the final-state part alone), 0.04 eV for N (1%; 8 molecules; 0.02 eV in the final-state part alone), 0.05 eV for C (1%; 10 molecules; 0.03 eV in the final-state part alone), 0.04 eV for Hf (2%; 3 molecules; 0.25 eV in the final-state part alone) and 0.03 eV for O (2%; 8 molecules; 0.05 eV in the final-state part alone). In tests on a few insulators and semiconductors, a line moved by 0.03 eV on average and 0.16 at most with the holes twice as far apart, at the same coverage (21 holes, in PBEsol); by 0.03 eV on average and 0.10 at most with a thicker slab (9 holes, in PBEsol); by 0.01 eV on average and 0.08 at most with a finer k-mesh (15 holes, in PBEsol); by 0.03 eV on average and 0.13 at most with a cutoff of 600 eV and exact projectors (9 holes, in r²SCAN). Between our thin slabs of one compound, the distance of the substrate's own lines from each other varies by up to about 0.4 eV (0.7 in SrTiO₃). No shift of a surface species from a free molecule was checked against measurements, and such a one also has the error of the face's vacuum level. The lines are for this coverage, and include the field of the species in the other cells. In three PBEsol tests outside metals, a quarter of the coverage moved a line by 0.14 to 0.37 eV, or 14 to 27% of the species' change to the vacuum level. A line also depends on its structure: bonds 0.02 Å shorter moved one molecule's Hf 4f by 0.22 eV.", "substrate": {"about": "Its own lines are of a hole on one atom near the clean slab's middle, which is only 5 Å under its outermost atoms, moved by their initial-state shifts to the mean of that element's atoms there.", "binding_energy_eV": {"Hf 4f7/2": {"r²SCAN": 21.33, "HSE06": 21.31, "PBEsol": 20.97}, "O 1s": {"r²SCAN": 535.2, "HSE06": 535.2, "PBEsol": 535.35}}, "standard_deviation_of_those_atoms'_levels_in_r²SCAN_eV": {"Hf": 0.05, "O": 0.21}, "electronic_permittivity_in_the_slab's_middle_in_r²SCAN": 4.5, "change_of_the_vacuum_level_from_the_clean_face's_in_r²SCAN_eV": -0.82}, "lines": [{"line": "Mo 3d5/2", "atom": "Mo1", "which_is": "Mo in C10H24MoN3, bonded to 3 N, and to 2 O of the surface", "atoms_like_it_with_itself": 1, "bond_lengths_ang": {"N": [1.74, 1.88, 2.09], "surface O": [1.86, 2.2]}, "height_over_the_clean_face's_outermost_heavy_atom_ang": 0.8, "doubt": "The functionals differ by over 1 eV, which is far more than usual.", "binding_energy_eV": {"r²SCAN": 235.84, "HSE06": 236.48, "PBEsol": 235.46}, "shifts": [{"from": "free Mo(NtBu)2(NMe2)2's Mo bonded to 4 N", "eV": {"r²SCAN": 0.67, "HSE06": 0.73, "PBEsol": 0.62}, "initial-state_part_in_r²SCAN_eV": 1.7, "final-state_part_in_r²SCAN_eV": -1.03}], "in_r²SCAN": {"bader_charge_without_and_with_the_hole_e": [2.34, 1.98], "species'_gain_of_bader_electrons_with_the_hole": 0.4, "correction_for_the_hole's_images_already_included_eV": 2.81}}, {"line": "N 1s", "atom": "N2", "which_is": "N in C10H24MoN3, bonded to 2 C and Mo, and to Hf of the surface", "atoms_like_it_with_itself": 1, "bond_lengths_ang": {"C": [1.47, 1.48], "Mo": [2.09], "surface Hf": [2.48]}, "height_over_the_clean_face's_outermost_heavy_atom_ang": 0.7, "binding_energy_eV": {"r²SCAN": 403.3, "HSE06": 403.42, "PBEsol": 403.45}, "shifts": [{"from": "free Mo(NtBu)2(NMe2)2's N bonded to 2 C and Mo", "eV": {"r²SCAN": 0.24, "HSE06": 0.3, "PBEsol": 0.21}, "initial-state_part_in_r²SCAN_eV": 1.21, "final-state_part_in_r²SCAN_eV": -0.97}], "in_r²SCAN": {"bader_charge_without_and_with_the_hole_e": [-1.25, -1.19], "species'_gain_of_bader_electrons_with_the_hole": 0.24, "correction_for_the_hole's_images_already_included_eV": 2.74}}, {"line": "C 1s", "atom": "C3", "which_is": "C in C10H24MoN3, bonded to 3 H and N", "atoms_like_it_with_itself": 2, "bond_lengths_ang": {"H": [1.09, 1.09, 1.1], "N": [1.48]}, "height_over_the_clean_face's_outermost_heavy_atom_ang": 1.2, "binding_energy_eV": {"r²SCAN": 289.99, "HSE06": 290.04, "PBEsol": 289.93}, "shifts": [{"from": "free Mo(NtBu)2(NMe2)2's C bonded to 3 H and N", "eV": {"r²SCAN": -0.77, "HSE06": -0.74, "PBEsol": -0.81}, "initial-state_part_in_r²SCAN_eV": 0.36, "final-state_part_in_r²SCAN_eV": -1.13}], "in_r²SCAN": {"bader_charge_without_and_with_the_hole_e": [0.25, -0.83], "species'_gain_of_bader_electrons_with_the_hole": 0.17, "range_of_the_like_atoms'_initial-state_shifts_from_this_one_eV": [0.0, 0.3], "correction_for_the_hole's_images_already_included_eV": 2.76}}, {"line": "N 1s", "atom": "N4", "which_is": "N in C10H24MoN3, bonded to C and Mo, and to Hf of the surface", "atoms_like_it_with_itself": 1, "bond_lengths_ang": {"C": [1.49], "Mo": [1.88], "surface Hf": [2.3]}, "height_over_the_clean_face's_outermost_heavy_atom_ang": 0.7, "binding_energy_eV": {"r²SCAN": 401.91, "HSE06": 402.04, "PBEsol": 402.12}, "shifts": [{"from": "free Mo(NtBu)2(NMe2)2's N bonded to C and Mo", "eV": {"r²SCAN": -0.16, "HSE06": -0.16, "PBEsol": -0.17}, "initial-state_part_in_r²SCAN_eV": 0.85, "final-state_part_in_r²SCAN_eV": -1.01}], "in_r²SCAN": {"bader_charge_without_and_with_the_hole_e": [-1.22, -1.15], "species'_gain_of_bader_electrons_with_the_hole": 0.31, "correction_for_the_hole's_images_already_included_eV": 2.76}}, {"line": "N 1s", "atom": "N5", "which_is": "N in C10H24MoN3, bonded to C and Mo", "atoms_like_it_with_itself": 1, "bond_lengths_ang": {"C": [1.44], "Mo": [1.74]}, "height_over_the_clean_face's_outermost_heavy_atom_ang": 2.4, "binding_energy_eV": {"r²SCAN": 402.62, "HSE06": 402.82, "PBEsol": 402.77}, "shifts": [{"from": "free Mo(NtBu)2(NMe2)2's N bonded to C and Mo", "eV": {"r²SCAN": 0.55, "HSE06": 0.62, "PBEsol": 0.49}, "initial-state_part_in_r²SCAN_eV": 1.5, "final-state_part_in_r²SCAN_eV": -0.95}], "in_r²SCAN": {"bader_charge_without_and_with_the_hole_e": [-1.09, -1.04], "species'_gain_of_bader_electrons_with_the_hole": 0.31, "correction_for_the_hole's_images_already_included_eV": 2.8}}, {"line": "C 1s", "atom": "C6", "which_is": "C in C10H24MoN3, bonded to N and 3 C", "atoms_like_it_with_itself": 1, "bond_lengths_ang": {"N": [1.49], "C": [1.53, 1.53, 1.54]}, "height_over_the_clean_face's_outermost_heavy_atom_ang": 1.8, "binding_energy_eV": {"r²SCAN": 290.65, "HSE06": 290.76, "PBEsol": 290.73}, "shifts": [{"from": "free Mo(NtBu)2(NMe2)2's C bonded to N and 3 C", "eV": {"r²SCAN": -0.34, "HSE06": -0.34, "PBEsol": -0.38}, "initial-state_part_in_r²SCAN_eV": 0.61, "final-state_part_in_r²SCAN_eV": -0.95}], "in_r²SCAN": {"bader_charge_without_and_with_the_hole_e": [0.4, -0.68], "species'_gain_of_bader_electrons_with_the_hole": 0.19, "correction_for_the_hole's_images_already_included_eV": 2.86}}, {"line": "C 1s", "atom": "C7", "which_is": "C in C10H24MoN3, bonded to N and 3 C", "atoms_like_it_with_itself": 1, "bond_lengths_ang": {"N": [1.44], "C": [1.53, 1.53, 1.54]}, "height_over_the_clean_face's_outermost_heavy_atom_ang": 3.5, "binding_energy_eV": {"r²SCAN": 291.34, "HSE06": 291.48, "PBEsol": 291.41}, "shifts": [{"from": "free Mo(NtBu)2(NMe2)2's C bonded to N and 3 C", "eV": {"r²SCAN": 0.35, "HSE06": 0.39, "PBEsol": 0.3}, "initial-state_part_in_r²SCAN_eV": 1.13, "final-state_part_in_r²SCAN_eV": -0.78}], "in_r²SCAN": {"bader_charge_without_and_with_the_hole_e": [0.46, -0.67], "species'_gain_of_bader_electrons_with_the_hole": 0.2, "correction_for_the_hole's_images_already_included_eV": 3.03}}, {"line": "C 1s", "atom": "C8", "which_is": "C in C10H24MoN3, bonded to 3 H and C", "atoms_like_it_with_itself": 3, "bond_lengths_ang": {"H": [1.09, 1.09, 1.09], "C": [1.53]}, "height_over_the_clean_face's_outermost_heavy_atom_ang": 2.3, "binding_energy_eV": {"r²SCAN": 289.42, "HSE06": 289.47, "PBEsol": 289.42}, "shifts": [{"from": "free Mo(NtBu)2(NMe2)2's C bonded to 3 H and C", "eV": {"r²SCAN": -0.45, "HSE06": -0.45, "PBEsol": -0.5}, "initial-state_part_in_r²SCAN_eV": 0.41, "final-state_part_in_r²SCAN_eV": -0.86}], "in_r²SCAN": {"bader_charge_without_and_with_the_hole_e": [0.03, -1.09], "species'_gain_of_bader_electrons_with_the_hole": 0.16, "range_of_the_like_atoms'_initial-state_shifts_from_this_one_eV": [-0.09, 0.07], "correction_for_the_hole's_images_already_included_eV": 2.91}}, {"line": "C 1s", "atom": "C9", "which_is": "C in C10H24MoN3, bonded to 3 H and C", "atoms_like_it_with_itself": 3, "bond_lengths_ang": {"H": [1.09, 1.09, 1.09], "C": [1.53]}, "height_over_the_clean_face's_outermost_heavy_atom_ang": 3.7, "binding_energy_eV": {"r²SCAN": 290.15, "HSE06": 290.23, "PBEsol": 290.15}, "shifts": [{"from": "free Mo(NtBu)2(NMe2)2's C bonded to 3 H and C", "eV": {"r²SCAN": 0.27, "HSE06": 0.31, "PBEsol": 0.23}, "initial-state_part_in_r²SCAN_eV": 1.0, "final-state_part_in_r²SCAN_eV": -0.73}], "in_r²SCAN": {"bader_charge_without_and_with_the_hole_e": [0.01, -1.06], "species'_gain_of_bader_electrons_with_the_hole": 0.17, "range_of_the_like_atoms'_initial-state_shifts_from_this_one_eV": [-0.09, 0.01], "correction_for_the_hole's_images_already_included_eV": 3.09}}, {"line": "Hf 4f7/2", "atom": "Hf10", "which_is": "surface Hf bonded to 6 O, and to N of the species", "atoms_like_it_with_itself": 2, "bond_lengths_ang": {"O": [2.06, 2.1, 2.11, 2.12, 2.16, 2.29], "species N": [2.48]}, "height_over_the_clean_face's_outermost_heavy_atom_ang": -1.8, "binding_energy_eV": {"r²SCAN": 21.35, "HSE06": 21.35, "PBEsol": 20.98}, "shifts": [{"from": "the substrate's own line", "eV": {"r²SCAN": 0.02, "HSE06": 0.05, "PBEsol": 0.01}, "initial-state_part_in_r²SCAN_eV": 0.05, "final-state_part_in_r²SCAN_eV": -0.03}], "in_r²SCAN": {"bader_charge_without_and_with_the_hole_e": [2.64, 2.77], "correction_for_the_hole's_images_already_included_eV": 2.52}}, {"line": "O 1s", "atom": "O11", "which_is": "surface O bonded to 3 Hf, and to Mo of the species", "atoms_like_it_with_itself": 1, "bond_lengths_ang": {"Hf": [2.16, 2.21, 2.23], "species Mo": [2.2]}, "height_over_the_clean_face's_outermost_heavy_atom_ang": -1.3, "binding_energy_eV": {"r²SCAN": 535.04, "HSE06": 535.09, "PBEsol": 535.19}, "shifts": [{"from": "the substrate's own line", "eV": {"r²SCAN": -0.17, "HSE06": -0.11, "PBEsol": -0.16}, "initial-state_part_in_r²SCAN_eV": -0.07, "final-state_part_in_r²SCAN_eV": -0.1}], "in_r²SCAN": {"bader_charge_without_and_with_the_hole_e": [-1.34, -0.83], "correction_for_the_hole's_images_already_included_eV": 2.59}}, {"line": "O 1s", "atom": "O12", "which_is": "surface O bonded to Hf, and to Mo of the species", "atoms_like_it_with_itself": 1, "bond_lengths_ang": {"Hf": [2.07], "species Mo": [1.86]}, "hydrogen_bonds": ["accepted from O, 1.90 Å from the H"], "height_over_the_clean_face's_outermost_heavy_atom_ang": 0.0, "binding_energy_eV": {"r²SCAN": 535.15, "HSE06": 535.15, "PBEsol": 535.28}, "shifts": [{"from": "the substrate's own line", "eV": {"r²SCAN": -0.06, "HSE06": -0.05, "PBEsol": -0.07}, "initial-state_part_in_r²SCAN_eV": 0.28, "final-state_part_in_r²SCAN_eV": -0.34}], "in_r²SCAN": {"bader_charge_without_and_with_the_hole_e": [-1.13, -0.73], "correction_for_the_hole's_images_already_included_eV": 2.7}}], "agreement_of_the_functionals": {"shifts_whose_sign_they_agree_on": 10, "shifts_whose_sign_they_disagree_on": 0, "other_shifts_within_0.1_eV_of_zero_in_one_or_more": 2, "their_mean_span": "0.06 eV, or 19% of the shifts' mean size"}, "clean_face's_top_atoms'_binding_energies_in_r²SCAN_eV": ["O bonded to H and Hf, 0.0 Å deep: 535.96", "Hf bonded to 7 O, 1.9 Å deep: 21.28", "Hf bonded to 7 O, 2.2 Å deep: 21.59", "O bonded to H and 2 Hf, 0.6 Å deep: 536.22", "O bonded to 3 Hf, 1.3 Å deep: 534.75", "O bonded to 3 Hf, 1.2 Å deep: 535.15", "Hf bonded to 6 O, 1.9 Å deep: 21.52", "O bonded to 4 Hf, 2.8 Å deep: 535.51", "O bonded to 3 Hf, 2.0 Å deep: 534.75", "O bonded to 3 Hf, 1.7 Å deep: 535.11", "O bonded to 3 Hf, 3.2 Å deep: 535.19"], "structure": {"about": "In Å, with z along the outward normal. The atoms with lines are numbered, and the rest of the species and the slab's nearest atoms follow.", "cell_ang": [[11.87, 0.0, 0.0], [-4.945, 11.033, 0.0], [0.0, 0.0, 27.0]], "atoms": ["Mo1 0.00 0.00 0.00", "N2 1.20 -1.70 -0.14", "C3 2.52 -1.28 0.39", "N4 0.80 1.70 -0.09", "N5 -0.59 -0.19 1.62", "C6 0.97 2.67 1.03", "C7 -1.48 -0.44 2.73", "C8 -0.41 3.12 1.52", "C9 -1.65 -1.95 2.95", "Hf10 1.03 -2.05 -2.59", "O11 0.56 0.01 -2.12", "O12 -1.66 -0.08 -0.83", "C -0.93 0.21 4.01", "C -2.85 0.16 2.36", "H -0.82 1.29 3.89", "H 0.04 -0.21 4.25", "H -1.61 0.02 4.84", "H -3.21 -0.27 1.43", "H -3.57 -0.05 3.15", "H -2.79 1.24 2.23", "H -2.38 -2.12 3.74", "H -0.70 -2.40 3.24", "H -2.00 -2.43 2.03", "C 1.78 2.01 2.14", "C 1.74 3.94 0.62", "H 1.31 1.09 2.49", "H 2.78 1.77 1.77", "H 1.89 2.69 2.99", "H -0.97 3.57 0.70", "H -0.98 2.28 1.91", "H -0.30 3.86 2.32", "H 2.66 3.71 0.08", "H 2.02 4.48 1.52", "H 1.10 4.60 0.03", "C 0.77 -2.87 0.64", "H 2.43 -1.06 1.47", "H 3.23 -2.10 0.26", "H 2.89 -0.40 -0.13", "H 1.42 -3.72 0.41", "H -0.26 -3.14 0.41", "H 0.85 -2.66 1.71", "H -2.55 -1.76 -1.03", "O 1.07 -2.25 -4.64", "Hf -1.52 0.43 -2.82", "O 2.13 -3.83 -2.70", "O 3.05 -1.45 -2.53", "O -0.24 -3.62 -1.96", "O 3.34 1.21 -1.44", "O 4.62 3.48 -0.77", "Hf 1.50 2.01 -2.26", "O 3.91 -3.96 -0.80", "O 0.42 3.89 -2.01", "O -1.05 -1.56 -3.40", "H 3.86 1.92 -1.01", "H 4.75 -4.04 -0.34", "O -0.26 2.01 -3.57", "O -3.49 -0.14 -2.79", "O 2.78 3.56 -2.67", "O 2.48 1.01 -3.87", "H 3.08 -5.45 -1.04", "O -3.06 -2.50 -1.41", "O 2.55 -6.20 -1.42", "H 5.47 3.44 -0.33", "Hf 1.68 5.39 -2.73", "O -2.59 2.25 -2.56"]}, "run_times": ["the ground state of a slab in VASP, in PBEsol and then r²SCAN and then HSE06, with its answer to a field (163 atoms): 6,480 s on 16 vCPUs (AMD EPYC).", "a core hole of a slab in VASP, in PBEsol and then r²SCAN and then HSE06, 12 runs (163 atoms): 2,691 to 4,252 s each on 16 vCPUs (AMD EPYC, Intel Xeon)."]}